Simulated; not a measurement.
{"formula": "Rb3TlPa2Se6", "space_group": "C2/m", "property": "magnetic ordering temperature, exchange couplings and magnons", "method": {"name": "r²SCAN linear response, with a classical Monte Carlo", "program": "The DFT code and UppASD 6.0.2", "known_error": "Our tests had too few crystals with such spins to give its error."}, "notes": ["These values belong to the calculated collinear order, which may well not be the real one, and another order would have others.", "The spins are turned slightly, with all the electrons free to relax, and the energy is mapped on E = −Σ J e·e over pairs of unit vectors, so a positive J favours parallel spins.", "The response is on a k-mesh of 36 points, with 252 empty bands and a smearing of 0.05 eV.", "The Curie–Weiss temperature is much rougher than an ordering temperature, and can have the wrong sign where couplings compete.", "With the same couplings, quantum spins S would have mean-field and Curie–Weiss temperatures (S + 1)/S times as large as these classical ones.", "The remaining notes are on the crystal's structure and ground state.", "Few compounds of Pa have been made, so a missing competing phase is likelier than usual.", "A partly filled 5f shell has several states in r²SCAN, and a calculation can end in one that is up to 0.1 eV per atom above the lowest, with another gap and another ranking of the magnetic orders.", "r²SCAN puts the filled 5f levels of protactinium too high and the empty ones too low, so the real gap may be much wider than r²SCAN's.", "With spin–orbit coupling a gap in r²SCAN+rVV10 is usually too narrow, so it needn't be nearer the real one than the gap without.", "r²SCAN+rVV10 can choose the wrong magnetic order, or give one to a crystal that really has none."], "caution": "Some of these results are doubtful; see the notes after them.", "values": {"neel_temperature_K": null}, "structure": {"cell": {"a": 19.959, "b": 4.343, "c": 9.466, "beta": 105.16}, "sites": [["Rb", "2a", 0, 0, 0], ["Rb", "4i", 0.3488, 0, 0.6621], ["Tl", "2c", 0, 0, 0.5], ["Pa", "4i", 0.3321, 0, 0.167], ["Se", "4i", 0.1744, 0, 0.6366], ["Se", "4i", 0.1784, 0, 0.0521], ["Se", "4i", 0.4726, 0, 0.2407]], "relaxed_in": "r²SCAN+rVV10", "starting_structure": "a calculated one from the Alexandria database"}, "ground_state": {"method": "r²SCAN+rVV10", "program": "dft", "energy_above_hull_meV_per_atom": 22, "magnetic_order": "antiferromagnetic"}, "notes_on_the_results": {"notes": ["Because of the f moments of Pa, none of the figures below is given as a value.", "In this calculation it is an insulator. Its spins are Pa 1.01 μB, with what they induce around them. Spin–orbit coupling is left out, and the functional describes the f moments of Pa badly, so what follows may be far from the truth.", "The chief couplings in meV, each with the first atom's number of such neighbours and how their spins lie: Pa–Pa −0.07 (2 at 4.34 Å, opposed), −0.24 (1 at 4.48 Å, opposed), −0.17 (1 at 4.48 Å, parallel), +0.08 (2 at 7.60 Å, half opposed), −0.03 (1 at 7.91 Å, parallel), +0.03 (3 at 8.12 Å, 33% opposed), −0.05 (2 at 8.69 Å, parallel).", "All of one atom's couplings add up to: Pa +0.17 meV. In such a sum each counts as positive where it favours this order. The model fades them out between 7 and 14 Å, and each sum is of the faded ones, though the chief couplings are given whole. Pairs that the crystal's symmetry relates have different couplings in this order, which no Heisenberg model on a rigid lattice would give. The couplings are therefore averaged, and then add up to: Pa +0.10 meV. In the model, parallel spins lie 0.28 meV per spin above this order, with the structure held.", "Cooled in UppASD, the model ends in a spiral or canted state, 0.25 meV per spin below this order. That gain is 84.2% of the cooled state's energy. In that state the Pa–Pa pairs at 4.48 Å that are parallel in this order have a mean cosine of −0.61, and the Pa–Pa pairs at 8.69 Å that are parallel in this order have a mean cosine of −0.90. That is for the averaged couplings. With those that were calculated, a small turn lowers this order's energy markedly, so a canted state or another order may lie lower.", "In a classical Monte Carlo (UppASD) the cooled state orders at 1.2 K, against 2.3 K in mean field. That state isn't the collinear order that was calculated. Couplings from small turns may not hold so far from the calculated order, so they suggest only that turning some spins would lower it. The Curie–Weiss temperature is −1.8 K for these classical spins.", "In our tests this response put near neighbours' couplings up to about 4 meV too far in favour of the order that it started from. With couplings as weak as these, that can decide whether the order is stable, and raise its temperature and its magnons' energies and speeds.", "The remaining notes are on the crystal's structure and ground state.", "The ground state's moments on protactinium are the spins alone, without the orbital moments that spin–orbit coupling brings. The real moments on protactinium, and their order, may be quite different, or they may vanish.", "The ground state's band edges weren't searched for again with spin–orbit coupling, so its gap with that may be too wide."]}, "run_times": {"this_property": ["r²SCAN single point (24 atoms, 18 k-points, spin-polarised, light settings): 27 s on 16 vCPUs (Intel Xeon).", "r²SCAN single point with exchange couplings (24 atoms, 36 k-points, spin-polarised): 18 min on 32 vCPUs (Intel Xeon).", "UppASD, classical Heisenberg Monte Carlo temperature scan with the model's ground state (4 spins and 122 couplings per cell, supercells of some thousands of spins): 22 s on 16 vCPUs (Intel Xeon).", "Together these used 10 vCPU-hours."]}}